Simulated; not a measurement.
{"formula": "PbCd(CO3)2", "space_group": "R-3", "property": "spin–orbit splittings at the band edges", "method": {"name": "r²SCAN with spin–orbit coupling", "program": "dft", "known_error": "In our tests on 11 semiconductors with no atom heavier than tellurium, r²SCAN's split-off energies were typically 5% under the measured ones (in Carrier and Wei, arXiv:cond-mat/0403409), while its gaps are usually too narrow, and its spin splittings have had only one test against measurement (Sakano et al., arXiv:1205.3005)."}, "notes": ["The bands, and so the gap, were made self-consistent with spin–orbit coupling, with no atom moved.", "The crystal has an inversion, which with time reversal keeps every level twofold, so no band's spins are split.", "Coordinates of k are in the reciprocal axes of the conventional cell.", "The remaining notes are on the crystal's structure and ground state.", "The gap in r²SCAN is typically 20 to 30% too narrow, by our tests.", "With spin–orbit coupling a gap in r²SCAN is usually too narrow, so it needn't be nearer the real one than the gap without."], "values": {"r²SCAN_gap_without_the_coupling_eV": 3.89, "r²SCAN_gap_with_the_coupling_eV": 3.76, "valence_top_at": "near k = (0.04, 0.33, 1.46)", "conduction_bottom_at": "zone-boundary point k = (0, 0, 1.5)", "valence_spin_splitting_meV": 0, "valence_spin_splitting_coefficient_α_eV_Å": 0, "conduction_spin_splitting_meV": 0, "conduction_spin_splitting_coefficient_α_eV_Å": 0}, "structure": {"cell": {"a": 5.103, "c": 17.366}, "sites": [["Pb", "3a", 0, 0, 0], ["Cd", "3b", 0, 0, 0.5], ["C", "6c", 0, 0, 0.2436], ["O", "18f", 0.031, 0.2663, 0.2447]], "relaxed_in": "r²SCAN", "starting_structure": "a calculated one, made by putting other elements into a structure from the Materials Project or the Crystallography Open Database and relaxing it with the learned potential PET-OMat"}, "ground_state": {"method": "r²SCAN", "program": "dft", "energy_above_hull_meV_per_atom": 17, "magnetic_order": "none"}, "notes_on_the_results": {"notes": ["Without the coupling, neither edge is a threefold level that lies clear of the other bands, so no split-off energy is given."]}, "run_times": {"this_property": ["r²SCAN+SOC single point with band energies (10 atoms, 81 k-points, with a search for the band edges over many further k-points): 11 s on 16 vCPUs (Intel Xeon)."]}}